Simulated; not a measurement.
{"formula": "Ba2AcPuO6", "space_group": "P2_1/c", "property": "electric field gradients and quadrupole couplings", "method": {"name": "r²SCAN+U (U = 1 eV on Pu)", "program": "dft", "known_error": "In our tests on 74 crystals, none a known magnet or with a U, 83 quadrupole couplings lay typically 10% from the measured ones, but small ones can be far off, and in four salts with nearly degenerate d orbitals Fe's Mössbauer splittings were mostly 1.6 to 3 times too large."}, "notes": ["The gradients are for atoms at rest. Vzz is the tensor's principal value of largest size. A coupling is the size of eQVzz/h, for the isotope's tabulated quadrupole moment Q (Stone, IAEA, INDC(NDS)-0833, 2021). A site's number counts its element's sites in the structure's order.", "Spin–orbit coupling is left out, which can move the gradients at and beside Pu. In our tests it moved some heavy elements' by next to nothing, and Bi's in Bi₂Se₃ by over half.", "We haven't compared a gradient at Ac with measurement, so the known error doesn't cover it.", "The gradients are those of the magnetic state, whose order, uneven filling of the orbitals or slight distortion can give a site a gradient or an asymmetry that the structure's symmetry forbids. Where it makes a site's atoms differ, the largest is given. An NQR line leaves out the hyperfine field of that order, which would split it.", "The remaining notes are on the crystal's structure and ground state.", "r²SCAN+U can choose the wrong magnetic order, or give one to a crystal that really has none."], "caution": "The crystal's structure or ground state is in some doubt; see the notes after the results.", "values": {"sites": {"Ba": {"Vzz_1e21_V_per_m2": -8.93, "asymmetry": 0.17, "isotope": "137Ba", "quadrupole_coupling_size_MHz": 51.0, "highest_NQR_line_MHz": 25.6}, "Ac": {"Vzz_1e21_V_per_m2": 9.72, "asymmetry": 0.27}, "Pu": {"Vzz_1e21_V_per_m2": null}, "O1": {"Vzz_1e21_V_per_m2": 1.71, "asymmetry": 0.7, "Vzz_axis": "towards a neighbouring Pu", "isotope": "17O", "quadrupole_coupling_size_MHz": 1.06, "highest_NQR_line_MHz": 0.294}, "O2": {"Vzz_1e21_V_per_m2": -1.61, "asymmetry": 0.76, "Vzz_axis": "at 80° to its shortest bond (to Pu)", "isotope": "17O", "quadrupole_coupling_size_MHz": 0.994, "highest_NQR_line_MHz": 0.274}, "O3": {"Vzz_1e21_V_per_m2": -1.7, "asymmetry": 0.71, "Vzz_axis": "at 84° to its shortest bond (to Pu)", "isotope": "17O", "quadrupole_coupling_size_MHz": 1.05, "highest_NQR_line_MHz": 0.293}}}, "structure": {"cell": {"a": 6.321, "b": 6.372, "c": 10.922, "beta": 124.94}, "sites": [["Ba", "4e", 0.2597, 0.0325, 0.7498], ["Ac", "2a", 0, 0, 0], ["Pu", "2d", 0.5, 0, 0.5], ["O", "4e", 0.1767, 0.0313, 0.2696], ["O", "4e", 0.279, 0.6955, 0.0474], ["O", "4e", 0.3614, 0.2295, 0.0539]], "relaxed_in": "r²SCAN+U (U = 1 eV on Pu)", "starting_structure": "a calculated one from the Alexandria database"}, "ground_state": {"method": "r²SCAN+U", "program": "dft", "energy_above_hull_meV_per_atom": 0, "magnetic_order": "antiferromagnetic"}, "notes_on_the_results": {"notes": ["In 10²¹ V/m², Vzz comes out as +8.52 (asymmetry 0.54) at Pu. That isn't given as a value, since the f shell may be partly filled, and this calculation can't be relied on for which of its orbitals are filled.", "By Löwdin's projections, O1's p orbital along the axis of Vzz holds 1.56 electrons, and the two across it 1.64 each on average; O2's p orbital along the axis of Vzz holds 1.65 electrons, and the two across it 1.60 each on average; O3's p orbital along the axis of Vzz holds 1.65 electrons, and the two across it 1.60 each on average. These counts move charge from anions to cations, so they compare only between sites with like neighbours, and to about 0.03 electron. In our tests an imbalance of under 0.2 electron followed the gradient poorly.", "The remaining notes are on the crystal's structure and ground state.", "The ground state's moments on plutonium are the spins alone, without the orbital moments that spin–orbit coupling brings. The real moments on plutonium, and their order, may be quite different, or they may vanish.", "The electrons with a U may settle in several states, and this is the lowest that a search found in this cell."]}, "run_times": {"this_property": ["r²SCAN+U single point with electric field gradients (40 atoms, 54 k-points, spin-polarised): 80 s on 16 vCPUs (AMD EPYC).", "r²SCAN+U single point (40 atoms, 54 k-points, spin-polarised): 4.0 min on 16 vCPUs (Intel Xeon).", "Together these used 86 vCPU-minutes."]}}